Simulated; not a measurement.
{"material": "amorphous Sn₄₈Zn₃₇Ge₁₅ oxide", "family": "amorphous oxide semiconductors", "design": {"base": "Sn", "second": "Ge", "second_percent": 15, "third": "Zn", "third_percent": 37, "fourth": null, "fourth_percent": 0}, "nominal_atomic_percent": {"Ge": 5.7, "O": 61.98, "Sn": 18.25, "Zn": 14.07}, "method": "One cell of this glass, which learned potentials quenched from the melt and DFT then relaxed. One cell's values scatter about the glass's. Springs kept the hot anions from pairing. So fast a quench leaves more disorder than a real glass has, and the composition may really crystallise or unmix. VASP then calculated the cells in r²SCAN+rVV10 at one k-point, without spin. A learned potential proposes how the ions follow a strain or a field, and directions in which it slides are pinned. That can leave one cell's modulus a fifth too high. The moduli are Voigt's averages, an upper bound. Neighbours are counted within 1.32 times the cation's usual distance to its three nearest anions, and their means are over the cations. The mean bond length averages each kind of bond's median. The formation energy is from the elements' crystals and molecules, with no correction. The electrons' responses are plain r²SCAN's. The spectrum is of independent electrons on a finer mesh, with the empty bands raised by HSE06's shift. Tauc's line is fitted where α is 30,000 to 200,000 per cm, and no gap is given where it ends well below the cells' lowest transitions. The index is at 633 nm, from ε∞ in a finite field, with that spectrum's dispersion.", "check_against_measurements": {"summary": "Against measurements on dense films and bulk glasses of oxides and oxynitrides, this method's mean error, and its root-mean-square error in a change, were: density 1% low and 5% (45 cases); Young's modulus 18% low and 21% (29 cases); index 1% high and 3% (34 cases); dielectric constant κ 3% low and 37% (76 cases); Tauc gap 13% low and 23% (31 cases, and 1 with no value). Over amorphous materials of all sorts, they were 1% high and 2% for 50 bond lengths, and 1% high and 13% for 53 coordination numbers. No formation energy or thermal conductivity was compared.", "properties": {"density": {"bar": "met", "least_change_taken_as_resolved": "12%"}, "Young's modulus": {"bar": "missed, with an error in a change of 21% (23% among films), against a bar of 11% and 64% for predicting no change", "least_change_taken_as_resolved": "26%"}, "refractive index": {"bar": "missed, with an error in a change of 4.1% among films, against a bar of 3.5% and 19% for predicting no change", "least_change_taken_as_resolved": "7%"}, "dielectric constant κ": {"bar": "missed, with an error in a change of 37% (45% among films), against a bar of 15% and 90% for predicting no change", "least_change_taken_as_resolved": "57%"}, "mean bond length": {"bar": "missed, with an error in a change of 2.7% among films, against a bar of 2% and 22% for predicting no change", "least_change_taken_as_resolved": "4%"}, "mean coordination number": {"bar": "missed, with an error in a change of 13% (15% among films), against a bar of 10% and 69% for predicting no change", "least_change_taken_as_resolved": "17%"}}}, "atoms_in_the_cell": {"Ge": 5, "O": 60, "Sn": 18, "Zn": 14}, "density_g_per_cm3": 6.11, "youngs_modulus_gpa": 97.941, "mean_coordination": 5.135, "mean_bond_length_angstrom": 2.013, "formation_energy_ev_per_atom": -1.688, "bulk_modulus_gpa": 98.56, "shear_modulus_gpa": 36.699, "failures": [], "structure_from_the_learned_potential": {"cubic_cell_side_angstrom": 10.617, "positions_angstrom": {"Ge": [[1.11, 9.849, 6.679], [7.638, 9.015, 3.21], [8.168, 8.733, 9.377], [6.735, 8.811, 6.7], [0.638, 6.055, 6.059]], "O": [[7.666, 7.336, 7.058], [5.518, 6.032, 5.062], [8.907, 3.69, 3.324], [9.12, 6.097, 1.144], [2.107, 9.409, 2.54], [7.355, 8.418, 4.872], [10.019, 2.073, 8.127], [5.293, 3.094, 6.861], [9.281, 8.703, 2.809], [8.376, 4.333, 9.162], [3.985, 7.617, 8.678], [8.992, 10.235, 8.818], [1.951, 9.704, 5.136], [6.523, 6.592, 10.233], [4.241, 8.937, 0.321], [0.526, 7.798, 5.744], [0.321, 4.457, 10.191], [9.643, 5.693, 5.117], [6.296, 8.172, 2.385], [2.67, 2.806, 8.682], [8.397, 1.763, 5.389], [5.001, 8.718, 6.449], [0.467, 9.614, 0.567], [6.278, 2.575, 3.368], [1.508, 5.444, 4.66], [2.565, 3.315, 6.203], [0.89, 4.27, 2.407], [3.407, 7.369, 4.523], [10.121, 10.469, 6.229], [2.917, 5.402, 9.676], [0.501, 7.03, 2.644], [4.714, 10.222, 3.463], [0.384, 1.528, 0.006], [6.621, 9.061, 8.6], [5.44, 3.726, 9.712], [9.519, 7.587, 9.358], [3.111, 6.43, 1.817], [6.984, 10.517, 6.399], [5.387, 5.614, 7.737], [5.336, 1.5, 0.846], [8.099, 8.728, 0.511], [1.193, 7.059, 0.078], [1.227, 9.148, 8.278], [2.025, 1.627, 3.316], [7.929, 6.171, 3.353], [9.957, 0.972, 2.789], [7.311, 0.142, 3.165], [1.946, 0.781, 7.062], [3.883, 4.077, 3.778], [3.295, 3.553, 1.04], [5.647, 5.295, 1.992], [4.408, 0.781, 8.83], [0.24, 2.817, 5.153], [7.316, 2.002, 8.422], [2.856, 0.71, 0.768], [8.233, 2.327, 0.71], [0.244, 5.121, 7.499], [7.565, 4.496, 6.224], [4.408, 1.29, 5.364], [2.386, 6.341, 7.064]], "Sn": [[6.706, 3.948, 7.977], [8.536, 0.895, 7.241], [8.146, 1.976, 2.717], [10.029, 7.969, 0.982], [1.868, 5.088, 0.797], [1.582, 8.06, 3.998], [4.827, 5.888, 9.632], [9.865, 5.425, 3.02], [4.501, 10.384, 1.586], [3.719, 2.207, 10.24], [3.739, 1.823, 7.16], [1.912, 3.501, 4.193], [4.254, 6.898, 6.545], [9.683, 2.912, 9.967], [4.358, 6.049, 3.349], [1.045, 0.609, 1.744], [7.606, 6.331, 5.323], [7.133, 6.583, 1.482]], "Zn": [[9.048, 3.605, 5.346], [9.71, 5.733, 9.034], [0.246, 10.481, 9.453], [3.128, 0.335, 4.295], [2.183, 4.552, 7.983], [4.989, 3.37, 2.104], [6.696, 1.974, 10.202], [0.877, 2.448, 6.97], [6.084, 0.548, 4.689], [5.366, 3.269, 4.979], [4.667, 9.421, 9.031], [2.538, 8.199, 0.991], [2.0, 7.418, 8.858], [10.181, 1.012, 4.675]]}}, "structure_relaxed_by_dft": {"cubic_cell_side_angstrom": 10.594, "positions_angstrom": {"Ge": [[1.094, 9.798, 6.655], [7.613, 8.992, 3.205], [8.143, 8.708, 9.355], [6.713, 8.795, 6.686], [0.63, 6.056, 6.066]], "O": [[7.651, 7.319, 7.054], [5.518, 6.012, 5.054], [8.919, 3.671, 3.326], [9.111, 6.073, 1.131], [2.089, 9.38, 2.52], [7.335, 8.396, 4.868], [9.989, 2.066, 8.114], [5.268, 3.101, 6.855], [9.258, 8.657, 2.815], [8.353, 4.32, 9.156], [3.965, 7.603, 8.668], [8.962, 10.219, 8.801], [1.934, 9.686, 5.106], [6.538, 6.581, 10.178], [4.273, 8.902, 0.322], [0.512, 7.809, 5.745], [0.324, 4.459, 10.173], [9.619, 5.708, 5.111], [6.252, 8.137, 2.39], [2.652, 2.789, 8.672], [8.376, 1.751, 5.354], [4.974, 8.698, 6.429], [0.429, 9.615, 0.556], [6.272, 2.579, 3.37], [1.481, 5.445, 4.647], [2.555, 3.331, 6.197], [0.895, 4.261, 2.403], [3.397, 7.343, 4.518], [10.085, 10.44, 6.219], [2.919, 5.374, 9.66], [0.5, 7.008, 2.636], [4.695, 10.189, 3.472], [0.425, 1.551, 0.003], [6.593, 9.043, 8.58], [5.428, 3.717, 9.708], [9.509, 7.578, 9.334], [3.12, 6.418, 1.81], [6.953, 10.502, 6.378], [5.365, 5.608, 7.728], [5.342, 1.484, 0.846], [8.069, 8.679, 0.521], [1.2, 7.05, 0.084], [1.218, 9.122, 8.265], [2.017, 1.638, 3.294], [7.895, 6.138, 3.336], [9.937, 0.947, 2.777], [7.277, 0.137, 3.118], [1.94, 0.763, 7.043], [3.874, 4.097, 3.766], [3.282, 3.529, 1.048], [5.638, 5.289, 1.939], [4.402, 0.776, 8.804], [0.243, 2.804, 5.147], [7.286, 1.993, 8.391], [2.873, 0.686, 0.773], [8.235, 2.321, 0.719], [0.233, 5.103, 7.496], [7.556, 4.485, 6.223], [4.389, 1.311, 5.34], [2.364, 6.34, 7.044]], "Sn": [[6.685, 3.94, 7.97], [8.509, 0.891, 7.217], [8.137, 1.968, 2.725], [10.022, 7.953, 0.98], [1.873, 5.076, 0.8], [1.579, 8.034, 3.983], [4.818, 5.888, 9.628], [9.845, 5.413, 3.016], [4.529, 10.348, 1.589], [3.713, 2.19, 10.223], [3.723, 1.82, 7.142], [1.91, 3.504, 4.185], [4.24, 6.875, 6.53], [9.673, 2.909, 9.952], [4.384, 6.055, 3.328], [1.049, 0.604, 1.732], [7.6, 6.316, 5.314], [7.134, 6.583, 1.456]], "Zn": [[9.039, 3.598, 5.359], [9.681, 5.723, 9.039], [0.254, 10.486, 9.413], [3.11, 0.347, 4.284], [2.173, 4.54, 7.973], [4.986, 3.357, 2.098], [6.697, 1.979, 10.183], [0.873, 2.437, 6.968], [6.068, 0.564, 4.674], [5.348, 3.286, 4.971], [4.651, 9.411, 9.008], [2.561, 8.184, 0.977], [1.979, 7.406, 8.846], [10.177, 0.995, 4.659]]}}, "run_times": ["melt and quench on the learned potential PET-MAD-S 1.6 (with VASP's single points, to correct its pressure), 6 runs (97 to 100 atoms): 2,193 to 4,653 s each on 16 vCPUs (AMD EPYC, Intel Xeon).", "r²SCAN+rVV10 relaxation in VASP, 6 runs (97 to 100 atoms): 713 to 1,717 s each on 16 vCPUs (AMD EPYC, Intel Xeon).", "r²SCAN response to a field in VASP, 4 runs (100 atoms): 2,722 to 4,908 s each on 16 vCPUs (AMD EPYC).", "r²SCAN+rVV10 force constants in VASP, 4 runs (100 atoms): 1,253 to 2,434 s each on 16 vCPUs (AMD EPYC, Intel Xeon).", "r²SCAN+rVV10 elastic constants in VASP, 6 runs (97 to 100 atoms): 2,136 to 2,547 s each on 16 vCPUs (AMD EPYC).", "HSE06 levels in VASP, 4 runs (100 atoms): 244 to 456 s each on 16 vCPUs (AMD EPYC).", "r²SCAN optical spectrum in VASP, 4 runs (100 atoms): 1,299 to 2,401 s each on 16 vCPUs (AMD EPYC)."]}